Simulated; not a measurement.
{"formula": "Y3AuSe2", "space_group": "Immm", "property": "plasma frequency and Fermi velocity", "method": {"name": "r²SCAN+rVV10", "program": "The DFT code and BoltzTraP2 26.3.1", "known_error": "In our tests on 28 metals, its plasma frequencies missed the measured ones by 13% in the median and were mostly too high, most of all in the magnets Fe and FeSn, at 1.7 and 2.6 times the measured."}, "notes": ["BoltzTraP2 interpolated the bands from 4573 irreducible k-points. The sums over the Fermi surface are at 300 K, without spin–orbit coupling. The plasma frequency is Drude's, unscreened. All electrons are taken to have one mean free path λ, which isn't calculated. Correlations that make electrons heavier are left out."], "structure": {"cell": {"a": 3.983, "b": 5.845, "c": 12.649}, "sites": [["Y", "2a", 0, 0, 0], ["Y", "4i", 0, 0, 0.3361], ["Au", "2d", 0.5, 0, 0.5], ["Se", "4j", 0.5, 0, 0.1682]], "relaxed_in": "r²SCAN+rVV10", "starting_structure": "a calculated one from the Alexandria database"}, "values": {"plasma_frequency_eV": 3.14, "rms_fermi_velocity_1e5_m_per_s": 3.47, "resistivity_times_mean_free_path_1e-16_ohm_m2": 19.0, "lowest_plasma_frequency_eV": 2.58, "highest_plasma_frequency_eV": 3.85, "resistivity_times_mean_free_path_along_best_axis_1e-16_ohm_m2": 13.7, "resistivity_times_mean_free_path_along_worst_axis_1e-16_ohm_m2": 27.9}, "ground_state": {"method": "r²SCAN+rVV10", "program": "dft", "energy_above_hull_meV_per_atom": 45, "magnetic_order": "none"}, "notes_on_the_results": {"notes": ["The plasma frequency is 3.85 eV along a, 2.84 along b and 2.58 along c, with a root mean square of 3.14. On their own k-mesh, these sums have 0.77 states per eV and atom at the Fermi level.", "The resistivity times λ is 13.7 × 10⁻¹⁶ Ω m² along a, 20.4 along b and 27.9 along c, with a harmonic mean of 19.0."]}, "run_times": {"this_property": ["r²SCAN+rVV10 single point with band energies (6 atoms, 320 k-points, bands at 93 k-points): 14 s on 4 vCPUs (AMD EPYC).", "r²SCAN+rVV10 single point with band energies, 9 runs (6 atoms, 320 k-points): from 9 s (bands at 249 k-points) to 36 s (bands at 2,287 k-points) on 16 vCPUs (AMD EPYC), summing to 2.5 min.", "BoltzTraP2, band interpolation and Boltzmann transport, 4 runs (6 atoms, 3 bands): from 4 s (93 irreducible k-points) to 20 s (1,734 irreducible k-points) on 4 vCPUs (AMD EPYC), summing to 34 s.", "BoltzTraP2, band interpolation and Boltzmann transport (6 atoms, 3 bands, 4,573 irreducible k-points): 66 s on 32 vCPUs (AMD EPYC).", "Together these used 78 vCPU-minutes."]}}